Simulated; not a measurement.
{"formula": "RbSbO2", "space_group": "C2/c", "property": "elastic stiffness", "method": {"name": "r²SCAN, from the stresses under strains of about 1% with the atoms relaxed, at 0 K", "program": "dft", "known_error": "In our tests of r²SCAN on semiconductors and insulators without moments, the bulk modulus was typically 6% from the measured one (167 crystals), and the shear modulus 4%, mostly too high (57)."}, "notes": ["The constants are the independent ones, in Voigt's notation, with x along a and y in the plane of a and b.", "The first three moduli are a polycrystal's, as Hill's means of Reuss's and Voigt's bounds, and they give the sound speeds and the Debye temperature. The hydrostatic bulk modulus is a single crystal's, in the limit of zero pressure. The minimum conductivity is Cahill's estimate of what vibrations alone would carry in the same solid fully disordered, at high temperature, and isn't the crystal's.", "An elastically stable crystal can still have unstable vibrations.", "The values leave out spin–orbit coupling.", "The remaining notes are on the crystal's structure and ground state.", "The gap in r²SCAN is typically 20 to 30% too narrow, by our tests."], "caution": "Some of these results are doubtful; see the notes after them.", "structure": {"cell": {"a": 8, "b": 9.021, "c": 5.596, "beta": 123.32}, "sites": [["Rb", "4e", 0, 0.1415, 0.25], ["Sb", "4e", 0, 0.5892, 0.25], ["O", "8f", 0.1756, 0.4528, 0.21]], "relaxed_in": "r²SCAN", "starting_structure": "a calculated one from the Materials Project"}, "values": {"bulk_modulus_GPa": 27.4, "shear_modulus_GPa": 15.2, "young_modulus_GPa": 38.5, "poisson_ratio": 0.27, "elastically_stable": true, "elastic_constants_GPa": {"C11": 47.0, "C12": 18.1, "C13": 31.3, "C22": 21.4, "C23": 21.2, "C33": 95.0, "C44": 15.9, "C55": 35.7, "C66": 12.3, "C15": -5.4, "C25": 1.2, "C35": -13.1, "C46": -6.1}, "density_g_per_cm3": 4.71, "hydrostatic_bulk_modulus_GPa": 21.0, "bulk_modulus_bounds_GPa": [21.0, 33.8], "shear_modulus_bounds_GPa": [11.5, 19.0], "universal_anisotropy_index": 3.9, "bulk_over_shear_modulus": 1.8, "young_moduli_along_x_y_z_GPa": [28.8, 12.7, 64.5], "linear_compressibilities_along_x_y_z_per_TPa": [5.07, 43.5, -0.99], "longitudinal_sound_speed_km_per_s": 3.18, "transverse_sound_speed_km_per_s": 1.8, "mean_sound_speed_km_per_s": 2.0, "debye_temperature_K": 215, "minimum_lattice_thermal_conductivity_W_per_m_K": 0.49}, "ground_state": {"method": "r²SCAN", "program": "dft", "energy_above_hull_meV_per_atom": 0, "magnetic_order": "none"}, "notes_on_the_results": {"notes": ["The crystal is so anisotropic that its polycrystal's moduli are only a rough guide.", "The remaining notes are on the crystal's structure and ground state.", "Learned potentials relaxed some other structures of this formula and put them higher, and DFT didn't calculate them, so one may still be lower."]}, "run_times": {"this_property": ["r²SCAN relaxation in a fixed cell for the elastic constants, 9 runs (8 atoms, 120 k-points): from 6 s (1 step) to 17 s (5 steps) on 16 vCPUs (AMD EPYC), summing to 1.7 min."]}}